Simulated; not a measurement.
{"formula": "FeCoPdPt", "space_group": "I-4m2", "property": "magnetic moments under pressure", "method": {"name": "r²SCAN, from cells of slightly less and more volume with the shape and atoms relaxed, at 0 K", "program": "dft", "known_error": "In our tests of r²SCAN on three strongly magnetic metals, the net moment's fall with pressure was within 12% of the measured one in two of them, but three times too small in YFe₂, and in 29 crystals whose d ln m/d ln V was 1 or more, another meta-GGA found no magnetic order in half, and typically differed by a factor of two in the rest."}, "notes": ["The values leave out spin–orbit coupling.", "The remaining notes are on the crystal's structure and ground state.", "r²SCAN puts the magnetic metals Cr, Fe and Co too low in energy beside many of their compounds, so one that has been made can seem unstable, most of all where that element is among its competing phases.", "r²SCAN can give a metal moments that are too large, or that the real one lacks, and can choose the wrong order."], "values": {"log_moment_slope_with_log_volume": 0.36, "hydrostatic_bulk_modulus_GPa": 201}, "structure": {"cell": {"a": 3.826, "c": 7.406}, "sites": [["Fe", "2a", 0, 0, 0], ["Co", "2b", 0, 0, 0.5], ["Pd", "2c", 0, 0.5, 0.25], ["Pt", "2d", 0, 0.5, 0.75]], "relaxed_in": "r²SCAN", "starting_structure": "a calculated one from the Alexandria database"}, "ground_state": {"method": "r²SCAN", "program": "dft", "energy_above_hull_meV_per_atom": 27, "magnetic_order": "ferromagnetic"}, "notes_on_the_results": {"notes": ["With 2% less and more volume (steps of 0.02 in ln V), and the shape and atoms relaxed, in the same magnetic order, the pressure changes by +4.22 and −3.83 GPa, which is a bulk modulus of 201 GPa. Each 1% of volume changes a by 0.35% and c by 0.29%.", "The integral of the spin density's size, which is 1.68 μB per atom, changes by −0.76% when squeezed and by +0.70% when stretched, so d ln m/d ln V is 0.36. The net moment changes by −0.042 and +0.039 μB per formula unit."]}, "run_times": {"this_property": ["r²SCAN relaxation in a fixed cell, 5 runs (4 atoms, 3,888 k-points, spin-polarised, 1 step): 15 to 20 s each on 16 vCPUs (AMD EPYC), summing to 83 s."]}}